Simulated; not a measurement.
{"formula": "MgRuP", "space_group": "P-62m", "property": "orbital make-up of the electronic states", "method": {"name": "r²SCAN, with Löwdin's projections of the states", "program": "our DFT code", "known_error": "In our tests on 61 crystals, our DFT code and VASP agreed within 0.05 eV on a centre and 1 point on a share nine times in ten, but another choice of orbitals often changes a share by 10 to 60% of itself, and typically moves a centre by 0.1 eV, or by 0.3 for an early metal's d and 0.7 for a metal's p."}, "notes": ["Our DFT code projects the states on free atoms' orbitals, made orthogonal by Löwdin's method, and our own script averages over energy, so counts and shares are approximate.", "A shell's centre is the mean energy of the middle 80% of its filled states, over all its element's atoms, and its marks are the means around their 10% and 90% points. Its count includes its share of the bonds, so a formally empty shell has one too.", "Energies are from the Fermi level, and states are counted down to −12 eV, or −17 for P 3p. A shell may have gaps between its marks, so its centre is a mean and needn't be a level. Weight in a distant band can pull a mark far out, and the centre too.", "Densities of states are of both spins, and are converged to about 5%, except beside narrow peaks and in dips. Those at the Fermi level are averaged over about 0.1 eV, so beside a steep edge they take in its tail.", "The rest of the states lies in shells that aren't named, such as most elements' outer s, or in no orbital, as between the atoms. Most metals' empty p shells aren't projected on, so their neighbours' counts and shares take in part of that weight."], "caution": "The crystal's structure or ground state is in some doubt; see the notes after the results.", "values": {"filled_shells": {"Ru 4d": {"electrons_per_atom": 7.6, "centre_eV": -2.62, "lower_mark_eV": -5.7, "upper_mark_eV": -0.8}, "P 3p": {"electrons_per_atom": 4.0, "centre_eV": -4.58, "lower_mark_eV": -6.7, "upper_mark_eV": -1.1}}, "states_at_the_fermi_level_per_eV_per_atom": 0.28, "mean_states_per_eV_per_atom_in_ranges_from_the_fermi_level": {"−1.5 to 0 eV": 0.59, "−0.3 to 0 eV": 0.55, "0 to 0.3 eV": 0.29, "0 to 1.5 eV": 0.32}, "shares_at_the_fermi_level_percent": {"Ru 4d": 59, "P 3p": 33, "the rest": 8}, "states_at_the_fermi_level_per_eV_per_atom_of_its_element": {"Ru 4d": 0.49, "P 3p": 0.27}}, "structure": {"cell": {"a": 6.53, "c": 3.447}, "sites": [["Mg", "3f", 0.4015, 0, 0], ["Ru", "3g", 0.7489, 0, 0.5], ["P", "1a", 0, 0, 0], ["P", "2d", "1/3", "2/3", 0.5]], "relaxed_in": "r²SCAN", "starting_structure": "a calculated one from the Alexandria database"}, "ground_state": {"method": "r²SCAN", "program": "our DFT code", "energy_above_hull_meV_per_atom": 43, "magnetic_order": "none"}, "notes_on_the_results": {"notes": ["Within 1.5 eV of the Fermi level the density of states, per eV and atom and averaged over about 0.1 eV, is highest (0.99) at −1.15 eV. It stays above half of that from −2.88 to −0.93 eV, which reaches beyond those 1.5 eV. Within 1.5 eV of the Fermi level it is lowest (0.18) at +0.95 eV.", "The remaining notes are on the crystal's structure and ground state.", "The crystal lies 43 meV per atom above another structure of this formula, one from OQMD in space group Pnma."]}, "run_times": {"this_property": ["Our DFT code, r²SCAN single point with density of states (9 atoms, 490 k-points, 2,736-point k-mesh for the density of states): 30 s on 16 vCPUs (Intel Xeon)."]}}